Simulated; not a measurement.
{"formula": "AgAu2Zn2", "space_group": "C2/m", "property": "plasma frequency and Fermi velocity", "method": {"name": "r²SCAN", "program": "The DFT code and BoltzTraP2 26.3.1", "known_error": "In our tests on 28 metals, its plasma frequencies missed the measured ones by 13% in the median and were mostly too high, most of all in the magnets Fe and FeSn, at 1.7 and 2.6 times the measured."}, "notes": ["BoltzTraP2 interpolated the bands from 694 irreducible k-points. The sums over the Fermi surface are at 300 K, without spin–orbit coupling. The plasma frequency is Drude's, unscreened. All electrons are taken to have one mean free path λ, which isn't calculated. Correlations that make electrons heavier are left out."], "values": {"plasma_frequency_eV": 8.14, "rms_fermi_velocity_1e5_m_per_s": 13.5, "resistivity_times_mean_free_path_1e-16_ohm_m2": 10.3, "lowest_plasma_frequency_eV": 7.15, "highest_plasma_frequency_eV": 9.13, "resistivity_times_mean_free_path_along_best_axis_1e-16_ohm_m2": 8.47, "resistivity_times_mean_free_path_along_worst_axis_1e-16_ohm_m2": 12.5}, "structure": {"cell": {"a": 8.555, "b": 4.081, "c": 5.978, "beta": 129.85}, "sites": [["Ag", "2a", 0, 0, 0], ["Au", "4i", 0.2098, 0, 0.6374], ["Zn", "4i", 0.4167, 0, 0.2199]], "relaxed_in": "r²SCAN", "starting_structure": "a calculated one from the Alexandria database"}, "ground_state": {"method": "r²SCAN", "program": "dft", "energy_above_hull_meV_per_atom": 26, "magnetic_order": "none"}, "notes_on_the_results": {"notes": ["The plasma frequency is 9.13 eV at 15° from a, 8.02 along b and 7.15 at 15° from the normal to the ab plane, with a root mean square of 8.14. On their own k-mesh, these sums have 0.22 states per eV and atom at the Fermi level.", "The resistivity times λ is 8.47 × 10⁻¹⁶ Ω m² at 15° from a, 10.6 along b and 12.5 at 15° from the normal to the ab plane, with a harmonic mean of 10.3."]}, "run_times": {"this_property": ["r²SCAN single point with band energies, 2 runs (5 atoms, 560 k-points): 21 s (bands at 280 k-points) and 22 s (bands at 320 k-points) on 4 vCPUs (AMD EPYC).", "r²SCAN single point with band energies (5 atoms, 560 k-points, bands at 694 k-points): 11 s on 16 vCPUs (AMD EPYC).", "BoltzTraP2, band interpolation and Boltzmann transport, 2 runs (5 atoms, 4 bands): 9 s (280 irreducible k-points) and 11 s (694 irreducible k-points) on 4 vCPUs (AMD EPYC).", "Together these used 7.1 vCPU-minutes."]}}